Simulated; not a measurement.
{"formula": "Cs2KTl3Cl6", "space_group": "C2/m", "property": "refractive index and optical absorption", "method": {"name": "r²SCAN+rVV10 by independent particles, moved to HSE06's gap, without excitons, local fields, phonons or spin–orbit coupling", "program": "dft", "known_error": "In our tests on 54 crystals with direct gaps over 1.2 eV, it missed the refractive index measured below the gap by 3% on average, while Abbe numbers were about a quarter too high, and absorption near the edge was often only half the measured."}, "notes": ["If p, d or f levels of Tl form a band edge, spin–orbit coupling mixes them, which can shrink the spread between polarisations.", "The onsets share the error of HSE06's gap. In our tests on ten halides of Tl or Pb, HSE06 without spin–orbit coupling missed the measured gap by 0.3 eV on average, either way.", "In our tests on five halides of Tl or Pb, HSE06's gap with the coupling was 0.4 to 1.0 eV narrower than the measured one.", "Coordinates of k are in the reciprocal axes of the conventional cell.", "The remaining notes are on the crystal's structure and ground state.", "Without spin–orbit coupling, the gap in r²SCAN+rVV10 of a halide of Tl or Pb is typically about 10% too narrow.", "With spin–orbit coupling a gap in r²SCAN+rVV10 is usually too narrow, so it needn't be nearer the real one than the gap without."], "caution": "Some of these results are doubtful; see the notes after them.", "values": {"refractive_index_at_long_wavelengths": 1.83, "electronic_permittivity": 3.35, "refractive_index_at_589_nm": 1.88, "refractive_index_at_589_nm_by_polarisation": {"along c": 1.85, "along a": 1.88, "along b": 1.89}, "birefringence_at_long_wavelengths": 0.035, "birefringence_at_589_nm": 0.038, "abbe_number": 26, "onset_of_direct_absorption_at_1_per_μm_eV": 4.82, "onset_above_band_gap_eV": 0.33, "onset_of_direct_absorption_at_10_per_μm_eV": 5.14, "direct_absorption_at_589_nm_per_μm": 0, "efficiency_of_an_ideal_solar_cell_0.5_μm_thick_by_direct_absorption_percent": 0.0}, "structure": {"cell": {"a": 19.027, "b": 4.866, "c": 8.697, "beta": 89.77}, "sites": [["Cs", "4i", 0.3167, 0, 0.7532], ["K", "2a", 0, 0, 0], ["Tl", "2c", 0, 0, 0.5], ["Tl", "4i", 0.3429, 0, 0.2525], ["Cl", "4i", 0.1595, 0, -0.0213], ["Cl", "4i", 0.1632, 0, 0.515], ["Cl", "4i", 0.4981, 0, 0.2438]], "relaxed_in": "r²SCAN+rVV10", "starting_structure": "a calculated one from the Alexandria database"}, "ground_state": {"method": "r²SCAN+rVV10", "program": "dft", "energy_above_hull_meV_per_atom": 38, "magnetic_order": "none"}, "notes_on_the_results": {"notes": ["Every transition is moved up by 0.64 eV, which makes the least direct gap 4.73 eV, as in HSE06. The band gap in HSE06 is 4.49 eV, and without phonons nothing is absorbed between the two.", "The transition across r²SCAN+rVV10's least direct gap, at the zone-boundary point k = (1, 0, 0.5), is allowed: its Kane energy 2|p|²/m is 1.02 eV, as a mean over polarisations.", "Some polarisation reaches 1 per μm at 4.74 eV, and at 4.95 eV all of them do, a spread of 0.21 eV. The first polarisation lies at 38° from c and the last along b, 90° apart.", "Up to 12 eV, the mean ε₂, smoothed by 0.1 eV, has peaks of 5.9 at 6.5 eV and 2.7 at 9.5 eV.", "Spin–orbit coupling, which is left out, narrows the least direct gap by 0.24 eV, and may move the onsets by as much.", "The remaining notes are on the crystal's structure and ground state.", "The crystal's relaxation moved far from the starting structure."]}, "run_times": {"this_property": ["HSE06 single point with band energies (12 atoms, 16 k-points, bands at 5 k-points): 23 s on 16 vCPUs (Intel Xeon).", "r²SCAN+rVV10 single point with independent-particle optics (12 atoms, 48 k-points, 124 bands, k·p interpolation between the k-points): 86 s on 4 vCPUs (Intel Xeon).", "r²SCAN+rVV10 single point with independent-particle optics (12 atoms, 48 k-points, 1 k-point for the optics, 33 empty bands): 47 s on 4 vCPUs (Intel Xeon).", "Together these used 15 vCPU-minutes."]}}